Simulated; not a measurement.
{"formula": "ZrIrAs", "space_group": "F-43m", "property": "relaxed structure and formation energy", "method": {"name": "r²SCAN", "program": "our DFT code", "known_error": "On compounds other than oxides and halides in our tests, it missed measured formation enthalpies by 0.06 eV per atom and volumes by 1.6% on average. Its competing phases and elements may have used any of our builds. Put on one zero, their energies agreed within 0.13 meV per atom in nine of ten, but about one magnetic run in fifty ended in another state."}, "notes": ["A learned potential took the relaxation's first steps, and DFT finished it. No distortion of lower symmetry was looked for, except any that an order of spins or orbitals brings, so the crystal may be unstable against one.", "The values with spin–orbit coupling rest on a further run, with no atom moved. All the others leave it out. In our tests on six compounds, our DFT code and VASP differed by 0.01 eV per atom on average in the coupling's effect on the formation energy.", "The hull is built from a list of measured and predicted phases of these elements, in the same method. Most of those were relaxed by a learned potential and then loosely by DFT, which in a few left the potential's cell as it was.", "In our tests the cohesive energies of 22 transition metals missed by 0.4 eV per atom on average, and a compound carries its elements' errors in proportion.", "The formation energy is relative to ω-Zr (lower in r²SCAN than its usual form), fcc Ir and black As (not its usual form).", "Our list of phases has no other structure of this formula, so none was compared.", "The relaxed crystal is itself among the listed phases, one from the Materials Project.", "With spin–orbit coupling a gap in r²SCAN is usually too narrow, so it needn't be nearer the real one than the gap without."], "caution": "Some of these results are doubtful; see the notes after them.", "structure": {"cell": {"a": 6.123}, "sites": [["Zr", "4a", 0, 0, 0], ["Ir", "4c", 0.25, 0.25, 0.25], ["As", "4b", 0.5, 0.5, 0.5]], "relaxed_in": "r²SCAN", "before_relaxation": {"source": "a calculated one from the Materials Project", "space_group": "F-43m", "cell": {"a": 6.126}, "sites": [["Zr", "4a", 0, 0, 0], ["Ir", "4c", 0.25, 0.25, 0.25], ["As", "4b", 0.5, 0.5, 0.5]]}}, "values": {"formation_energy_eV_per_atom": -1.063, "energy_above_hull_meV_per_atom": 0, "cohesive_energy_eV_per_atom": 6.29, "band_gap_eV": 0.66, "gap_is_direct": true, "least_direct_gap_eV": 0.66, "density_g_per_cm3": 10.37, "volume_Å3_per_atom": 19.13, "magnetic_order": "none", "formation_energy_with_spin_orbit_eV_per_atom": -1.05, "band_gap_with_spin_orbit_eV": 0.48, "least_direct_gap_with_spin_orbit_eV": 0.48, "dimensions_of_bonding": 3, "is_polar": false, "nearest_neighbours_Å": {"Ir–As": 2.65, "Zr–Ir": 2.65}, "neighbours": {"Zr": "4 Ir at 2.65 Å and 6 As at 3.06 Å", "Ir": "4 As at 2.65 Å and 4 Zr at 2.65 Å [IrAs₄ tetrahedron]", "As": "4 Ir at 2.65 Å and 6 Zr at 3.06 Å"}, "lowest_mixture_of_other_formulas": [{"formula": "ZrAs", "space_group": "P6_3/mmc", "share_of_atoms": 0.476, "formation_energy_eV_per_atom": -1.332, "structure_is_from": "the Materials Project"}, {"formula": "ZrIr3", "space_group": "Pm-3m", "share_of_atoms": 0.381, "formation_energy_eV_per_atom": -0.802, "structure_is_from": "the Materials Project"}, {"formula": "IrAs2", "space_group": "P2_1/c", "share_of_atoms": 0.143, "formation_energy_eV_per_atom": -0.555, "structure_is_from": "the Materials Project"}], "energy_above_that_mixture_meV_per_atom": -44}, "notes_on_the_results": {"notes": ["With a gap as narrow as this crystal's, r²SCAN can put the wrong valley lowest, as it does in Ge.", "Through its 6 As, Zr shares faces with 4 Ir, edges with 12 Zr, and corners with 6 Zr (Zr–As–Zr 180°) and 12 Ir. Through its 4 As, Ir shares faces with 4 Zr, and corners with 12 Zr and 12 Ir (Ir–As–Ir 109°).", "No moments survive from a start with parallel spins.", "The band gap is direct, at Γ.", "At its size, the gap in r²SCAN is typically 20 to 40% too narrow, by our tests, and can be under half the real one."]}, "run_times": {"relaxation_and_ground_state": ["Our DFT code, r²SCAN single point, 4 runs (3 atoms): from 3 s (864 k-points) to 6 s (6×6×6 k-mesh) on 4 vCPUs, summing to 18 s.", "Our DFT code, r²SCAN relaxation (3 atoms, 7×7×7 k-mesh, 4 steps): 5 s on 4 vCPUs (AMD EPYC).", "Our DFT code, r²SCAN single point with band energies, 2 runs (3 atoms, 7×7×7 k-mesh): 3 s (bands at 2 k-points) and 4 s (bands at 83 k-points) on 4 vCPUs (AMD EPYC).", "Our DFT code, r²SCAN+SOC single point with band energies, 2 runs (3 atoms, 6×6×6 k-mesh): 5 s (with a search for the band edges over many further k-points) and 8 s (bands at 7 k-points) on 4 vCPUs.", "Together these used 2.9 vCPU-minutes."]}}